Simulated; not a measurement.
{"formula": "Y3MnInS7", "space_group": "P6_3", "property": "lattice thermal conductivity", "of": {"temperature_K": 600}, "method": {"name": "the phonons' Boltzmann equation with three-phonon, four-phonon and isotope scattering but none by spins, and wave-like tunnelling between branches, on forces from r²SCAN", "program": "The DFT code, phono3py 4.13 and FourPhonon 1.3, with our own scripts for the force constants", "known_error": "In our test of r²SCAN near 300 K on 7 crystals with such strongly damped phonons, it was typically a factor of 1.4 from the measured value, and mostly too low. None of those was a metal or a magnet, or held hydrogen."}, "notes": ["The crystal is taken as perfectly ordered, and any mixing of its elements on one kind of site, as in a solid solution, would usually lower the conductivity, and greatly if their masses differ widely.", "The conductivity is a mean over directions, for the perfect lattice as it is at 0 K, whether or not that survives to this temperature.", "The force constants were fitted to the forces in 58 randomly displaced supercells, with Born charges found by perturbation theory with PBEsol+U, on the crystal as relaxed in that, with a U of 3.9 eV on Mn.", "The forces are those of the antiferromagnetic state that was calculated, at 0 K. Heat that the spins carry is left out, and so is their scattering of phonons. That scattering would lower the lattice's part, above all where the spins are disordered. In our test at 300 K, MnF₂, MnO and MnTe, and NiO and Fe₂O₃ with a U, came out at 0.7 to 1.4 times their measured conductivities, but Cr₂O₃ at 3.4 times.", "The strongest bonds set the cubic forces' share, which says little of a loosely held atom.", "The carriers' medians are weighted by the heat that each mode carries, and that of the free path needn't be the product of the other two. These medians follow whichever modes still carry the heat, so more scattering can raise them.", "Branches are counted from the lowest at each wavevector.", "The phonons' mesh has 225 wavevectors, and a listed mode's share of the heat is that of all its equivalent wavevectors together. The modes nearest Γ also stand for the longer waves that the mesh misses, so their shares, and those of the lowest frequencies, depend on the mesh.", "Tunnelling between branches is in the conductivity, and is left out of the shares of the heat and of the medians.", "An element's sites are numbered in the order in which the structure lists them.", "The heat capacity and the diffusivity too are the vibrations' alone.", "Wavevectors q are in the reciprocal axes of the conventional cell.", "The remaining notes are on the crystal's structure and ground state.", "r²SCAN can choose the wrong magnetic order, or give one to a crystal that really has none."], "caution": "Some of these results are doubtful; see the notes after them.", "values": {"conductivity_W_per_m_K": 0.76, "conductivity_by_axis_W_per_m_K": {"a": 0.68, "b": 0.68, "c": 0.92}, "isotopically_pure_conductivity_W_per_m_K": 0.76, "conductivity_in_100_nm_grains_W_per_m_K": 0.69, "conductivity_by_axis_within_one_100_nm_grain_W_per_m_K": {"a": 0.63, "b": 0.63, "c": 0.82}, "frequency_below_which_heat_is_carried_in_100_nm_grains_cm-1": {"50%": 38, "90%": 125}, "percent_of_heat_by_the_lowest_three_branches_in_100_nm_grains": 77, "lattice_thermal_diffusivity_mm2_per_s": 0.41, "isochoric_heat_capacity_MJ_per_m3_K": 1.87, "heat_carriers": {"median_free_path_nm": 11, "median_speed_km_per_s": 2.5, "median_lifetime_ps": 3.9, "percent_of_heat_capacity_that_carries_half_the_heat": 0.4}, "frequency_below_which_heat_is_carried_cm-1": {"50%": 37, "90%": 110}, "percent_of_heat_by_frequency_cm-1": {"0 to 40": 57, "40 to 60": 23, "60 to 80": 5, "80 to 100": 4, "100 to 120": 2, "120 to 140": 3, "140 to 160": 1, "over 160": 5}, "percent_of_heat_by_branch": {"1": 28, "2": 27, "3": 25, "4": 2, "5": 1, "6": 1, "7 to 72": 16}, "modes_that_carry_the_most_heat": [{"branch": 1, "at": "q = (1/5, 0, 1/9)", "equivalent_wavevectors": 12, "frequency_cm-1": 26, "speed_km_per_s": 2.5, "lifetime_ps": 9.7, "percent_of_heat": 9.2}, {"branch": 3, "at": "q = (0, 0, 1/9)", "equivalent_wavevectors": 2, "frequency_cm-1": 29, "speed_km_per_s": 4.9, "lifetime_ps": 13, "percent_of_heat": 7.8}, {"branch": 3, "at": "q = (1/5, 0, 1/9)", "equivalent_wavevectors": 12, "frequency_cm-1": 45, "speed_km_per_s": 3.9, "lifetime_ps": 3.0, "percent_of_heat": 7.0}, {"branch": 2, "at": "q = (1/5, 0, 1/9)", "equivalent_wavevectors": 12, "frequency_cm-1": 27, "speed_km_per_s": 2.6, "lifetime_ps": 6.1, "percent_of_heat": 6.2}, {"branch": 3, "at": "q = (1/5, 0, 0)", "equivalent_wavevectors": 6, "frequency_cm-1": 36, "speed_km_per_s": 3.9, "lifetime_ps": 4.1, "percent_of_heat": 6.1}, {"branch": 2, "at": "q = (1/5, 0, 0)", "equivalent_wavevectors": 6, "frequency_cm-1": 22, "speed_km_per_s": 2.7, "lifetime_ps": 8.7, "percent_of_heat": 6.0}, {"branch": 1, "at": "q = (1/5, 0, 0)", "equivalent_wavevectors": 6, "frequency_cm-1": 22, "speed_km_per_s": 2.6, "lifetime_ps": 7.4, "percent_of_heat": 5.0}, {"branch": 1, "at": "q = (1/5, 0, 2/9)", "equivalent_wavevectors": 12, "frequency_cm-1": 37, "speed_km_per_s": 2.4, "lifetime_ps": 4.1, "percent_of_heat": 2.8}], "heat_capacity_weighted_anharmonic_linewidth_percent_of_frequency": 6.9, "cubic_forces_at_classical_thermal_displacements_percent_of_harmonic": 26, "four_phonon_percent_of_heat_carrying_phonons_scattering": 12, "tunnelling_percent_of_conductivity": 43}, "structure": {"cell": {"a": 9.745, "c": 6.328}, "sites": [["Y", "6c", 0.1522, 0.3783, 0], ["Mn", "2a", 0, 0, 0.3263], ["In", "2b", "1/3", "2/3", 0.4346], ["S", "2b", "1/3", "2/3", 0.8136], ["S", "6c", 0.0796, 0.5683, 0.25], ["S", "6c", 0.1078, 0.2408, 0.5964]], "relaxed_in": "r²SCAN", "starting_structure": "a guess, made by putting other elements into a known structure and scaling its cell"}, "ground_state": {"method": "r²SCAN", "program": "dft", "energy_above_hull_meV_per_atom": 49, "magnetic_order": "antiferromagnetic"}, "notes_on_the_results": {"notes": ["The conductivity would be 8% higher without four-phonon scattering, and unchanged in the relaxation-time approximation.", "Our own correction for the longest sound waves, which phono3py's mesh samples poorly, gives 11% of the conductivity.", "The grains' walls are taken to scatter every phonon. The conductivity in grains includes 0.33 W/(m K) of tunnelling, which was calculated again with the walls' scattering added to the modes' widths. The values by axis within one grain include tunnelling.", "Tunnelling isn't calculated again for the mean values without four-phonon scattering and with one isotope of each element, but is held at 0.33 W/(m K).", "By the fitted force constants, the lowest optical mode at Γ is 64 cm⁻¹, moving the atoms mostly perpendicular to c, with 82% of its kinetic energy on Y and 16% on S; and the lowest mode of the waves that double the cell, at M, is 47 cm⁻¹, with 55% of its kinetic energy on Y, 27% on S (16% on S2) and 14% on In. A mode can be low because its atoms are heavy, so these shares needn't show which atom is held most loosely.", "At 600 K its phonons are strongly damped. Heat then also shifts their frequencies, which is left out, and can change the value by a third or more.", "A separate calculation of its harmonic spectrum, by frozen waves, found no imaginary mode at its own wavevectors.", "The remaining notes are on the crystal's structure and ground state.", "Without a U, the gap in r²SCAN of a compound with moments on an open d shell can be several times too narrow."]}, "run_times": {"this_property": ["Drawing of randomly displaced supercells: 2 s on 4 vCPUs (AMD EPYC).", "r²SCAN single point, 62 runs (spin-polarised): from 15 s (72 atoms, 3 k-points) to 2.6 min (120 atoms, 12 k-points) on 16 vCPUs, summing to 40 min.", "PBEsol+U single point (24 atoms, 36 k-points, spin-polarised): 34 s on 4 vCPUs (AMD EPYC).", "PBEsol+U single point (24 atoms, 96 k-points, spin-polarised): 16 s on 16 vCPUs (AMD EPYC).", "PBEsol+U relaxation (24 atoms, 36 k-points, spin-polarised, 6 steps): 28 s on 16 vCPUs (AMD EPYC).", "PBEsol+U single point with band energies, 3 runs (24 atoms, 96 k-points, spin-polarised): from 44 s (bands at 60 k-points) to 83 s (bands at 98 k-points) on 16 vCPUs (AMD EPYC), summing to 2.9 min.", "PBEsol+U DFPT permittivity and Born charges with their ground state (24 atoms, 45 k-points, further k-points of its own for the field's response, spin-polarised): 1.8 min on 16 vCPUs (AMD EPYC).", "phono3py and FourPhonon, phonon Boltzmann transport with three-phonon scattering and randomly sampled four-phonon processes, after a fit of force constants to given forces (24 atoms, 225 three-phonon q-points): 2.4 min on 16 vCPUs (AMD EPYC).", "Together these used 13 vCPU-hours."]}}